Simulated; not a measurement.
{"formula": "Zn4SeS3", "space_group": "R3m", "property": "point defect", "of": {"defect": "S on Se's site"}, "method": {"name": "DD-RSH-CAM supercell at one k-point, with the atoms held where r²SCAN left them after a search in PBEsol, and corrected for its size", "program": "VASP 6.6.1, with our DFT code for the band gap and the permittivities, and pydefect 0.10.1 for the correction", "known_error": "This sort of defect wasn't checked systematically, but donors' levels deeper than 0.1 eV were 0.4 eV from measured ones on average, and anion vacancies' 0.2 eV."}, "notes": ["An electron that might trap itself beside it wasn't sought.", "The remaining notes are on the crystal's structure and ground state.", "The gap in r²SCAN is typically 20 to 30% too narrow, by our tests."], "caution": "Some of these results are doubtful; see the notes after them.", "values": {"stable_charges": null, "transition_levels": null}, "structure": {"cell": {"a": 3.859, "c": 37.837}, "sites": [["Zn", "3a", 0, 0, 0], ["Zn", "3a", 0, 0, 0.2445], ["Zn", "3a", 0, 0, 0.4963], ["Zn", "3a", 0, 0, 0.748], ["Se", "3a", 0, 0, 0.3092], ["S", "3a", 0, 0, 0.0615], ["S", "3a", 0, 0, 0.558], ["S", "3a", 0, 0, 0.8097]], "relaxed_in": "r²SCAN", "starting_structure": "a calculated one from the Alexandria database"}, "ground_state": {"method": "r²SCAN", "program": "our DFT code", "energy_above_hull_meV_per_atom": 10, "magnetic_order": "none"}, "notes_on_the_results": {"notes": ["Charges from +2 to −2 were calculated, in a supercell of 56 atoms whose images lie 10.2 Å apart. There, at one mean-value k-point, away from Γ, VASP relaxed 13 defect structures with PBEsol, and then, with r²SCAN, the best at each charge that the defect held. A relaxation stops, often at its first step in the second functional, once it is predicted to gain under 4 meV more in the first or 8 meV in the second, and that gain is counted. One that runs out of steps may have up to 50 meV left. The size correction (after Kumagai and Oba) uses a static permittivity of 8.8.", "VASP then ran DD-RSH-CAM on two of the defect's structures and on the perfect cell, with the atoms held. Those are the states that were stable in r²SCAN or might become so, and the hybrid hasn't tested any other charge. The valence-band top is the perfect cell's highest level, moved by r²SCAN's step from its k-point to the true top, and the gap of 3.3 eV is DD-RSH-CAM's by our DFT code. DD-RSH-CAM's share of exact exchange falls from 100% at short range to 18% at long range, which is the inverse of the crystal's electronic permittivity, and is half way between at 0.4 Å.", "Its levels in DD-RSH-CAM aren't settled, since at a charge of +1 a carrier has a wide orbital, which in so small a cell gains up to 0.3 eV too much by exchange with itself.", "Counting from the valence-band top, the study from r²SCAN's energies, in HSE06's gap of 2.7 eV, has no level in the gap.", "These further numbers aren't settled. By DD-RSH-CAM's own states, at +1 and 0, (+1/0) lies 0.01 eV above the valence-band top. The energy of so spread a hole depends on the cell. At its one k-point, the perfect crystal's highest filled level lies 0.18 eV below the valence-band top, and the hole gains up to 0.30 eV by exchange with itself."]}, "run_times": {"this_property": ["Our DFT code, r²SCAN DFPT permittivity and Born charges with their ground state (8 atoms, 98 k-points, 392-point k-mesh for the density and further k-points of its own for the field's response): 23 s on 16 vCPUs (AMD EPYC).", "Our DFT code, RPA@r²SCAN dielectric matrix at one q-point with its ground state (8 atoms, 4 k-points, 679 empty bands, 150 eV screening cutoff): 6 s on 16 vCPUs (AMD EPYC).", "Our DFT code, DD-RSH-CAM single point (8 atoms, 100 k-points): 17 min on 16 vCPUs (Intel Xeon).", "Our DFT code, r²SCAN single point (8 atoms, 100 k-points): 6 s on 4 vCPUs (AMD EPYC).", "Our DFT code, HSE06 single point (8 atoms, 100 k-points): 10 min on 16 vCPUs (AMD EPYC).", "Our DFT code, r²SCAN single point with band energies (8 atoms, 128 k-points, bands at 4 k-points): 7 s on 4 vCPUs (Intel Xeon 6975P-C).", "Our DFT code, r²SCAN DFPT Γ-point phonons, permittivity and Born charges with their ground state (8 atoms, 98 k-points, 392-point k-mesh for the density and further k-points of its own for the field's response): 34 s on 16 vCPUs (AMD EPYC).", "pydefect, finite-size charge corrections, 15 runs: 2 to 3 s each on 4 vCPUs, summing to 38 s.", "Its runs, timed or not, include those on the perfect crystal, and the semilocal search for the defect's structures."]}}